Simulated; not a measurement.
{"formula": "Sr6AlMo3O14", "space_group": "C2", "property": "altermagnetism and spin splitting", "method": {"name": "r²SCAN+U (U = 2.7 eV on Mo)", "program": "dft", "known_error": "Its classing of a given order agreed with a second analysis for all 137 antiferromagnets in our tests, so it is as sure as the calculated order and structure."}, "notes": ["The remaining notes are on the crystal's structure and ground state.", "The gap in r²SCAN+U may be too narrow, but a U on Mo or W can also open a gap in a crystal that is really a metal.", "r²SCAN+U can choose the wrong magnetic order, or give one to a crystal that really has none.", "With a U, an order of the d orbitals can distort a crystal far more than it really does."], "structure": {"cell": {"a": 5.559, "b": 20.547, "c": 5.56, "beta": 90.8}, "sites": [["Sr", "2a", 0, 0, 0], ["Sr", "2a", 0, 0.176, 0], ["Sr", "2a", 0, 0.3741, 0], ["Sr", "2b", 0, 0.5006, 0.5], ["Sr", "2b", 0, 0.6764, 0.5], ["Sr", "2b", 0, 0.8695, 0.5], ["Al", "2a", 0, 0.5836, 0], ["Mo", "2a", 0, 0.7769, 0], ["Mo", "2b", 0, 0.0853, 0.5], ["Mo", "2b", 0, 0.2803, 0.5], ["O", "2a", 0, 0.4913, 0], ["O", "2a", 0, 0.6787, 0], ["O", "2a", 0, 0.8782, 0], ["O", "2b", 0, 0.1782, 0.5], ["O", "2b", 0, 0.3815, 0.5], ["O", "2b", 0, 0.9912, 0.5], ["O", "4c", 0.2082, 0.7772, 0.7164], ["O", "4c", 0.2235, 0.2784, 0.795], ["O", "4c", 0.2431, 0.5865, 0.2461], ["O", "4c", 0.2489, 0.586, 0.7561]], "relaxed_in": "r²SCAN+U (U = 2.7 eV on Mo)", "starting_structure": "a guess, made by putting other elements into another crystal's structure, and relaxing or resizing it with learned potentials"}, "values": {"is_altermagnet": false, "largest_spin_moment_within_a_sphere_μB": 1.42}, "ground_state": {"method": "r²SCAN+U", "program": "dft", "energy_above_hull_meV_per_atom": 4, "magnetic_order": "antiferromagnetic"}, "notes_on_the_results": {"notes": ["In the calculated order, spins are parallel out to 3.90 Å, and opposed in all of the Mo1–Mo3 pairs at 3.96 Å and in none of the Mo2–Mo3 pairs at 4.01 Å. An element's sites are numbered as they come in the structure. The real crystal's pattern can be another.", "It isn't an altermagnet, since a translation takes one spin's atoms to the other's, which makes the two spins' bands the same at every k-point. None of the orders that were searched is one.", "The remaining notes are on the crystal's structure and ground state.", "The crystal's relaxation began in space group Amm2 with 24 atoms in the primitive cell, and didn't keep that symmetry."]}}